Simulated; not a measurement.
{"formula": "CuMgZnF6", "space_group": "P4_2nm", "property": "surface energy and band edges", "of": {"face": "(1 0 1)", "terminations": ["F, with Cu at 0.10 Å, F at 0.25 Å and F at 1.32 Å beneath it as cut", "F, with Zn at 0.14 Å, F at 0.30 Å and F at 1.37 Å beneath it as cut"]}, "method": {"name": "r²SCAN on a slab, with HSE06 for the band edges that are marked so", "program": "dft", "known_error": "Magnets with a gap are untested, and on ten faces of other crystals ionisation energies were on average 0.8 eV too low in r²SCAN and 0.4 eV off in HSE06, and up to 1.7 and 1.1 too low."}, "notes": ["The slab was started in the crystal's magnetic order, and no other was tried at the face.", "The band edges are the crystal's own, and leave out the face's states in the gap, which either side may hold.", "The moments are sizes, for each element's outermost atoms, however deep those lie. Each is within a sphere whose radius is about 0.4 of its atom's shortest bond, so a change in that bond at the face changes the value by that alone.", "The cut breaks 8.2 Cu–F (1.93 to 2.07 Å) and 8.2 Zn–F (1.97 to 2.03 Å) bonds per nm², for the two new faces together.", "The slab's two sides differ, so its energy and stress are their means, and any pair of numbers is in the order of the terminations.", "The slab's atoms weren't shaken in DFT, so any distortion that orders the orbitals at the face may have been missed. In our tests with a U on six faces whose ions have a choice of orbitals, shaking lowered two surface energies, by 12 and 23%.", "The slab is bare and stoichiometric. A learned potential (PET-OMat) chose its cut and starting positions, from which r²SCAN relaxed it, with its middle held. A reconstruction may have been missed.", "The remaining notes are on the crystal's structure and ground state.", "r²SCAN can choose the wrong magnetic order, or give one to a crystal that really has none."], "caution": "Some of these results are doubtful; see the notes after them.", "values": {"mean_surface_energy_J_per_m2": 0.64, "ionisation_energy_eV": [6.57, 6.78], "electron_affinity_eV": [5.46, 5.67], "ionisation_energy_hse06_eV": [8.43, 8.74], "electron_affinity_hse06_eV": [3.94, 4.26], "empty_surface_states_below_conduction_bottom_eV": 0.19, "mean_tensile_surface_stress_averaged_over_directions_N_per_m": -0.2, "outer_atoms_move_out_from_slab_middle_A": [{"F": 0.01}, {"F": 0.0}], "moment_within_spheres_of_topmost_atoms_μB": [{"Cu": 0.72}, {"Cu": 0.79}], "their_moment_within_spheres_in_the_crystal_μB": [{"Cu": 0.8}, {"Cu": 0.8}]}, "structure": {"cell": {"a": 4.6, "c": 9.493}, "sites": [["Cu", "2a", 0, 0, 0], ["Mg", "2a", 0, 0, 0.3331], ["Zn", "2a", 0, 0, 0.669], ["F", "4c", 0.1977, 0.1977, 0.1724], ["F", "4c", 0.2041, 0.2041, 0.4975], ["F", "4c", 0.2021, 0.2021, 0.8322]], "relaxed_in": "r²SCAN", "starting_structure": "a calculated one from the Alexandria database", "slab": {"atoms": 180, "thickness_A": 20.7, "surface_cell": {"a": 9.2, "b": 10.55, "gamma": 90.0}}}, "ground_state": {"method": "r²SCAN", "program": "dft", "energy_above_hull_meV_per_atom": 24, "magnetic_order": "antiferromagnetic"}, "notes_on_the_results": {"notes": ["Relaxed in a learned potential, the crystal itself gains a little by distorting, which may have lowered this surface energy by up to 0.03 J/m².", "The remaining notes are on the crystal's structure and ground state.", "Without a U, the gap in r²SCAN of a compound with moments on an open d shell can be several times too narrow."]}, "run_times": {"this_property": ["The learned potential PET-OMat, first guess at the structure, which DFT may not use (36 atoms): 7 s on 4 vCPUs (Intel Xeon).", "The learned potential PET-OMat, screening and relaxations of candidate slabs, 5 runs: from 10 s (at most 96 atoms) to 11 min (at most 200 atoms, 8 faces) on 16 vCPUs, summing to 17 min.", "r²SCAN relaxation in a fixed cell, 6 runs (spin-polarised, cell with vacuum): from 28 s (72 atoms, 8 k-points, 5 steps) to 8.6 min (180 atoms, 9 k-points, 6 steps) on 16 vCPUs, summing to 17 min.", "r²SCAN single point, 16 runs (spin-polarised): from 11 s (36 atoms, 45 k-points) to 6.6 min (180 atoms, 12 k-points, cell with vacuum) on 16 vCPUs, summing to 26 min.", "r²SCAN single point with band energies, 4 runs (spin-polarised): from 65 s (36 atoms, 45 k-points, bands at 1 k-point) to 12 min (180 atoms, 12 k-points, bands at 12 k-points, cell with vacuum) on 16 vCPUs, summing to 22 min.", "HSE06 single point with band energies (36 atoms, 45 k-points, bands at 5 k-points, spin-polarised): 76 s on 32 vCPUs (AMD EPYC).", "HSE06 single point, 3 runs (spin-polarised, cell with vacuum): from 5.4 min (72 atoms, 6 k-points) to 7.7 min (72 atoms, 8 k-points) on 16 vCPUs, summing to 19 min.", "Together these used 28 vCPU-hours.", "These runs were for 3 cuts of its faces together."]}}